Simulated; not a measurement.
{"material": "amorphous Nb₀.₆Si₀.₄O₁.₉₇N₀.₂₂ on GaN", "family": "amorphous insulators on GaN and silicon carbide", "design": {"channel": "GaN", "host": "Nb", "guest": "Si", "share": 0.4, "nitrogen": 0.1}, "what": "one cell of amorphous Nb₀.₆Si₀.₄O₁.₉₇N₀.₂₂", "formula": "Nb19N7O63Si13", "method": "Quenched from the melt with the learned potential PET-MAD, which also gave the vibrations, and relaxed with its cell in r²SCAN (our DFT code). The gap with vibrations is from one snapshot, so its difference from the gap at rest is noisy. A gap is at Γ. It passes over one filled level for every 20 anions, and up to as many empty ones that are spread over fewer than ten atoms. The optical permittivity is from r²SCAN in VASP.", "check_against_measurements": {"summary": "Barriers for holes were compared with 18 photoemission values from three groups, mostly of simple oxides on GaN. A change of insulator within one group's values was 0.63 eV off, against 1.03 eV for predicting no change, but among the metal oxides alone it was hardly better than predicting no change. Barriers for electrons failed the same check (1.6 eV off, no better than no change), and oxynitrides, the interface's own dipole and the other properties are unchecked.", "properties": {"barrier for holes": {"bar": "missed, with an error in a change of 0.63 eV, where 0.5 was allowed and predicting no change gives 1.03", "least_change_taken_as_resolved": "0.65 eV"}}, "failed": {"barrier for electrons": "an error in a change of 1.63 eV, against a bar of 0.50 and 1.60 for predicting no change"}}, "known_limit": "Against 12 measured cases on GaN and SiC, ten of this method's conduction edges were within about 0.8 eV, as often high as low. MgO's was about 3 eV too low, and that of an oxide of Al and Ti 1.5 eV too high. So a change in the barrier for electrons between insulators was no better than predicting none.", "caveats": ["By our own rule, a cell is partly crystallised if its cations' strongest Bragg peak is over half a perfect crystal's. Glassy ones have 0.15 to 0.4 of it, and some lie between.", "The hybrid's gaps of these glasses can miss those of real films by about 2 eV either way. Silica's is 9.9 eV against a measured 8.9 (Afanas'ev and Stesmans, 2000), and MgO's barriers on GaN are 2.3 eV for holes and 0.1 for electrons, against a measured 1.2 and 2.8 (Supardan and colleagues, 2019)."], "quench_ps": 13.8, "partly_crystallised": false, "gap_ev": {"r2scan": 3.377, "hse06": 4.321, "dielectric_dependent_pbe0": 5.599, "dielectric_dependent_pbe0_with_vibrations": 5.296}, "cations": {"Nb": {"anions_around": 5.211, "median_bond_angstrom": 1.944}, "Si": {"anions_around": 4.0, "median_bond_angstrom": 1.625}}, "largest_force_left_ev_angstrom": 0.05, "structure_from_learned_potential": {"lattice_angstrom": [[12.052, 0.0, 0.0], [0.0, 12.052, 0.0], [0.0, 0.0, 12.052]], "sites_fractional": [["O", 0.0539, 0.9406, 0.5622], ["Nb", 0.6115, 0.9866, 0.3867], ["Nb", 0.1939, 0.2056, 0.2861], ["Nb", 0.3937, 0.4339, 0.2501], ["O", 0.9429, 0.1461, 0.4703], ["O", 0.8684, 0.532, 0.5071], ["O", 0.2306, 0.1924, 0.1304], ["Nb", 0.5949, 0.2294, 0.5103], ["Nb", 0.3612, 0.0117, 0.8679], ["O", 0.2862, 0.5427, 0.2659], ["O", 0.4748, 0.0396, 0.7293], ["O", 0.5811, 0.5388, 0.5415], ["Nb", 0.0206, 0.2855, 0.4499], ["Si", 0.5721, 0.472, 0.658], ["O", 0.49, 0.4399, 0.3713], ["O", 0.6945, 0.1542, 0.5884], ["O", 0.8374, 0.7028, 0.3393], ["O", 0.4778, 0.5302, 0.7332], ["Si", 0.4321, 0.4729, 0.8468], ["O", 0.6961, 0.3611, 0.0701], ["Si", 0.2746, 0.6607, 0.8869], ["Nb", 0.7292, 0.9907, 0.647], ["O", 0.763, 0.6296, 0.8468], ["O", 0.4365, 0.8344, 0.6216], ["N", 0.4524, 0.168, 0.5688], ["O", 0.9735, 0.3542, 0.5861], ["O", 0.8338, 0.4081, 0.2648], ["O", 0.3144, 0.7419, 0.9899], ["O", 0.0771, 0.5442, 0.5847], ["Nb", 0.615, 0.4954, 0.0662], ["N", 0.8649, 0.9144, 0.6241], ["O", 0.3013, 0.316, 0.3068], ["Si", 0.99, 0.8519, 0.6461], ["N", 0.4454, 0.9687, 0.3972], ["O", 0.9358, 0.7277, 0.9357], ["O", 0.7794, 0.0863, 0.7633], ["O", 0.6602, 0.8988, 0.7546], ["Nb", 0.244, 0.8566, 0.0701], ["O", 0.9171, 0.3355, 0.0651], ["O", 0.4478, 0.1414, 0.961], ["N", 0.0394, 0.2463, 0.274], ["O", 0.993, 0.737, 0.575], ["Si", 0.804, 0.3317, 0.9922], ["O", 0.9053, 0.5155, 0.7223], ["O", 0.5952, 0.9545, 0.5473], ["O", 0.5004, 0.5226, 0.1669], ["Nb", 0.1296, 0.5962, 0.2468], ["O", 0.2441, 0.0609, 0.3244], ["O", 0.4275, 0.071, 0.2037], ["Nb", 0.2955, 0.8186, 0.6634], ["O", 0.6693, 0.3594, 0.4548], ["N", 0.6781, 0.8959, 0.2791], ["Si", 0.7923, 0.5101, 0.7945], ["O", 0.3075, 0.8833, 0.219], ["O", 0.6902, 0.5468, 0.3477], ["O", 0.9649, 0.5655, 0.2293], ["O", 0.8396, 0.8068, 0.1154], ["O", 0.0059, 0.428, 0.3778], ["O", 0.9356, 0.9264, 0.3339], ["Nb", 0.9822, 0.3824, 0.2026], ["O", 0.2665, 0.9161, 0.7913], ["O", 0.1019, 0.6527, 0.3937], ["O", 0.6572, 0.0331, 0.93], ["O", 0.1625, 0.2417, 0.4554], ["O", 0.3253, 0.5368, 0.8998], ["Nb", 0.8527, 0.5404, 0.3505], ["Si", 0.6132, 0.9155, 0.8813], ["Si", 0.3556, 0.9884, 0.2893], ["Si", 0.7019, 0.1392, 0.8605], ["O", 0.3205, 0.7056, 0.7705], ["O", 0.282, 0.9681, 0.5819], ["Nb", 0.3835, 0.1714, 0.0923], ["O", 0.5355, 0.3434, 0.6331], ["O", 0.1069, 0.856, 0.9857], ["Nb", 0.4288, 0.0019, 0.5668], ["O", 0.6003, 0.2087, 0.8051], ["Nb", 0.4557, 0.2111, 0.7352], ["O", 0.671, 0.8175, 0.9535], ["O", 0.6089, 0.1432, 0.3731], ["Nb", 0.9273, 0.9929, 0.4754], ["O", 0.1527, 0.7137, 0.1628], ["O", 0.1397, 0.6677, 0.8817], ["Nb", 0.8204, 0.835, 0.2627], ["N", 0.2927, 0.9927, 0.0164], ["O", 0.4097, 0.3447, 0.8205], ["O", 0.7693, 1.0, 0.4663], ["O", 0.781, 0.2118, 0.94], ["O", 0.0368, 0.8317, 0.7703], ["O", 0.4276, 0.3167, 0.1328], ["Si", 0.9557, 0.4872, 0.6023], ["O", 0.3195, 0.1497, 0.7922], ["O", 0.1186, 0.4509, 0.1648], ["O", 0.8111, 0.4236, 0.8954], ["Si", 0.0978, 0.6649, 0.5281], ["Si", 0.0536, 0.7722, 0.8939], ["Nb", 0.7828, 0.7147, 0.9816], ["N", 0.72, 0.6063, 0.0756], ["O", 0.692, 0.4686, 0.7171], ["O", 0.5362, 0.4917, 0.9332], ["O", 0.2103, 0.7268, 0.5658], ["O", 0.4812, 0.9077, 0.8977], ["Si", 0.6095, 0.4767, 0.4263]]}, "structure_after_r2scan": {"lattice_angstrom": [[12.046, 0.086, -0.225], [0.086, 12.085, -0.246], [-0.225, -0.246, 12.179]], "sites_fractional": [["O", 0.0514, 0.9418, 0.5699], ["Nb", 0.6098, 0.9836, 0.3858], ["Nb", 0.1929, 0.2145, 0.2909], ["Nb", 0.3952, 0.4335, 0.2493], ["O", 0.9424, 0.1406, 0.4714], ["O", 0.8634, 0.5422, 0.5069], ["O", 0.2267, 0.1873, 0.1392], ["Nb", 0.5918, 0.2261, 0.5131], ["Nb", 0.3672, 0.0186, 0.8658], ["O", 0.2911, 0.5472, 0.2508], ["O", 0.4775, 0.0419, 0.7286], ["O", 0.5805, 0.5352, 0.5519], ["Nb", 0.0115, 0.2801, 0.4458], ["Si", 0.574, 0.468, 0.6637], ["O", 0.4842, 0.44, 0.3788], ["O", 0.6929, 0.1495, 0.5891], ["O", 0.8238, 0.7018, 0.3319], ["O", 0.4837, 0.5295, 0.7402], ["Si", 0.4339, 0.4756, 0.8481], ["O", 0.703, 0.3668, 0.0494], ["Si", 0.2768, 0.6657, 0.886], ["Nb", 0.7272, 0.9852, 0.6434], ["O", 0.7647, 0.6208, 0.851], ["O", 0.4426, 0.8319, 0.6261], ["N", 0.4513, 0.1629, 0.5676], ["O", 0.9666, 0.3584, 0.5777], ["O", 0.8202, 0.4259, 0.2427], ["O", 0.3144, 0.7456, 0.9936], ["O", 0.0757, 0.5431, 0.5817], ["Nb", 0.6217, 0.4989, 0.0706], ["N", 0.8631, 0.9087, 0.6183], ["O", 0.2909, 0.3308, 0.311], ["Si", 0.9897, 0.8504, 0.6449], ["N", 0.4433, 0.9636, 0.399], ["O", 0.9375, 0.7297, 0.9333], ["O", 0.7795, 0.0815, 0.7602], ["O", 0.6623, 0.8971, 0.7494], ["Nb", 0.2441, 0.867, 0.0664], ["O", 0.922, 0.335, 0.0661], ["O", 0.4485, 0.139, 0.9685], ["N", 0.0348, 0.2486, 0.2759], ["O", 0.9988, 0.7379, 0.5681], ["Si", 0.8145, 0.3329, 0.9829], ["O", 0.9072, 0.5201, 0.7182], ["O", 0.5936, 0.9476, 0.5447], ["O", 0.5136, 0.5074, 0.1776], ["Nb", 0.1311, 0.5999, 0.2448], ["O", 0.2493, 0.0736, 0.335], ["O", 0.4273, 0.0672, 0.2104], ["Nb", 0.3036, 0.8177, 0.6681], ["O", 0.6643, 0.354, 0.4604], ["N", 0.6722, 0.8979, 0.2717], ["Si", 0.8009, 0.5045, 0.7931], ["O", 0.2964, 0.8933, 0.2183], ["O", 0.6824, 0.5428, 0.3602], ["O", 0.9671, 0.5676, 0.2382], ["O", 0.8425, 0.8093, 0.1152], ["O", 0.9778, 0.4239, 0.377], ["O", 0.9323, 0.919, 0.3377], ["Nb", 0.9784, 0.3888, 0.2064], ["O", 0.2679, 0.9234, 0.7882], ["O", 0.1155, 0.6478, 0.3967], ["O", 0.6641, 0.0343, 0.925], ["O", 0.1567, 0.2499, 0.4595], ["O", 0.3239, 0.5399, 0.8934], ["Nb", 0.8443, 0.5424, 0.3496], ["Si", 0.6185, 0.9163, 0.8743], ["Si", 0.3526, 0.9936, 0.2941], ["Si", 0.707, 0.1375, 0.858], ["O", 0.3296, 0.7131, 0.7788], ["O", 0.2845, 0.9603, 0.5803], ["Nb", 0.3774, 0.1587, 0.0971], ["O", 0.5334, 0.3406, 0.6347], ["O", 0.1068, 0.8614, 0.9817], ["Nb", 0.4297, 0.9959, 0.5662], ["O", 0.6027, 0.2086, 0.8074], ["Nb", 0.4587, 0.2118, 0.7328], ["O", 0.6756, 0.8189, 0.9461], ["O", 0.5996, 0.1391, 0.3752], ["Nb", 0.9249, 0.9885, 0.4785], ["O", 0.1452, 0.7132, 0.1611], ["O", 0.142, 0.6721, 0.8742], ["Nb", 0.8151, 0.8333, 0.2596], ["N", 0.2988, 0.9974, 0.0147], ["O", 0.413, 0.3469, 0.8189], ["O", 0.7651, 0.9951, 0.4649], ["O", 0.7924, 0.2098, 0.9339], ["O", 0.0324, 0.8313, 0.7699], ["O", 0.417, 0.3067, 0.1429], ["Si", 0.9525, 0.4917, 0.5972], ["O", 0.3251, 0.1527, 0.7908], ["O", 0.1148, 0.4483, 0.1697], ["O", 0.8338, 0.4179, 0.8873], ["Si", 0.103, 0.6605, 0.529], ["Si", 0.0519, 0.7736, 0.8903], ["Nb", 0.7855, 0.7155, 0.9807], ["N", 0.7205, 0.6149, 0.0749], ["O", 0.6964, 0.457, 0.7206], ["O", 0.5318, 0.4975, 0.943], ["O", 0.2155, 0.7187, 0.5767], ["O", 0.4862, 0.9118, 0.8889], ["Si", 0.6058, 0.4731, 0.4353]]}, "run_times": ["r²SCAN and HSE06 on the channel's crystal in our DFT code (4 atoms): 11 s on 16 vCPUs (Intel Xeon).", "melt, quench and vibrations of the glass with PET-MAD, 6 runs (102 atoms): 2,163 to 2,194 s each on 4 vCPUs (AMD EPYC).", "r²SCAN relaxation of the glass in our DFT code, 6 runs (102 atoms): 288 to 821 s each on 16 vCPUs (Intel Xeon).", "levels of the glass in our DFT code, once with HSE06 and twice with dielectric-dependent PBE0, 6 runs (102 atoms): 334 to 805 s each on 16 vCPUs (Intel Xeon).", "melt and quench of the insulator on the channel with PET-MAD, 10 runs (288 atoms): 973 to 1,496 s each on 16 vCPUs (AMD EPYC, Intel Xeon).", "r²SCAN relaxation of the stack in our DFT code, 10 runs (378 atoms): 355 to 1,874 s each on 16 vCPUs (Intel Xeon)."]}